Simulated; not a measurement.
{"formula": "Li3Ag3ZnF8", "space_group": "R-3m", "property": "electric field gradients and quadrupole couplings", "method": {"name": "r²SCAN", "program": "dft", "known_error": "In our tests on 74 crystals, 83 quadrupole couplings of various elements lay typically 10% from the measured ones, and within 25% four times in five, though small ones can be far off."}, "notes": ["The gradients are for atoms at rest. Vzz is the tensor's principal value of largest size. A coupling is the size of eQVzz/h, for the isotope's tabulated quadrupole moment Q (Stone, IAEA, INDC(NDS)-0833, 2021). A site's number counts its element's sites in the structure's order.", "The remaining notes are on the crystal's structure and ground state.", "r²SCAN puts Cu's and Ag's filled d levels too high, so such a compound's gap is typically 1 to 2 eV too narrow, and can close."], "caution": "Some of these results are doubtful; see the notes after them.", "structure": {"cell": {"a": 5.929, "c": 17.345}, "sites": [["Li", "9d", 0.5, 0, 0.5], ["Ag", "9e", 0.5, 0, 0], ["Zn", "3b", 0, 0, 0.5], ["F", "6c", 0, 0, 0.2276], ["F", "18h", 0.1642, 0.8358, 0.5638]], "relaxed_in": "r²SCAN", "starting_structure": "a calculated one from the Alexandria database"}, "values": {"sites": {"Li": {"Vzz_1e21_V_per_m2": -0.058, "asymmetry": 0.86, "isotope": "7Li", "quadrupole_coupling_size_MHz": 0.056, "highest_NQR_line_MHz": 0.031}, "Ag": {"Vzz_1e21_V_per_m2": -6.07, "asymmetry": 0.65}, "Zn": {"Vzz_1e21_V_per_m2": 1.22, "asymmetry": 0.0, "Vzz_axis": "along c", "isotope": "67Zn", "quadrupole_coupling_size_MHz": 3.59, "highest_NQR_line_MHz": 1.08}, "F1": {"Vzz_1e21_V_per_m2": 2.75, "asymmetry": 0.0}, "F2": {"Vzz_1e21_V_per_m2": -2.14, "asymmetry": 0.82}}}, "ground_state": {"method": "r²SCAN", "program": "dft", "energy_above_hull_meV_per_atom": 33, "magnetic_order": "none"}, "notes_on_the_results": {"notes": ["Where the asymmetry is near 1, Vzz's sign and axis say little.", "The remaining notes are on the crystal's structure and ground state.", "The crystal's relaxation began in space group C2/m with 15 atoms in the primitive cell, and ended within 0.03 Å of the higher symmetry of space group R-3m."]}, "run_times": {"this_property": ["r²SCAN single point with electric field gradients (15 atoms, 231 k-points): 10 s on 16 vCPUs (Intel Xeon)."]}}